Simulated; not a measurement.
{"formula": "Ca3Cu8Ga3", "space_group": "C2/m", "property": "relaxed structure and formation energy", "method": {"name": "r²SCAN", "program": "dft", "known_error": "On alloys and other crystals with few anions or none in our tests, it missed measured formation enthalpies by 0.05 eV per atom and volumes by 1.5% on average. Its competing phases and elements may have used any of our builds. Put on one zero, their energies agreed within 0.13 meV per atom in nine of ten, but about one magnetic run in fifty ended in another state."}, "notes": ["A learned potential took the relaxation's first steps, and DFT finished it. No distortion of lower symmetry was looked for, except any that an order of spins or orbitals brings, so the crystal may be unstable against one.", "The hull is built from a list of measured and predicted phases of these elements, in the same method. Most of those were relaxed by a learned potential and then loosely by DFT, which in a few left the potential's cell as it was.", "In our tests the cohesive energies of 22 transition metals missed by 0.4 eV per atom on average, and a compound carries its elements' errors in proportion.", "The states at the Fermi level are averaged over about 0.1 eV.", "A label such as Ca1 counts that element's sites, in the structure's order.", "The formation energy is relative to fcc Ca, fcc Cu and α-Ga.", "Our list of phases has no other structure of this formula, so none was compared."], "values": {"formation_energy_eV_per_atom": -0.215, "energy_above_hull_meV_per_atom": 53, "cohesive_energy_eV_per_atom": 3.5, "band_gap_eV": 0.0, "states_at_fermi_level_per_eV_per_atom": 0.41, "unenhanced_sommerfeld_coefficient_mJ_per_K2_per_mol_of_atoms": 0.97, "density_g_per_cm3": 6.05, "volume_Å3_per_atom": 16.42, "magnetic_order": "none", "dimensions_of_bonding": 3, "is_polar": false, "nearest_neighbours_Å": {"Cu–Ga": 2.44, "Cu–Cu": 2.47, "Ca–Cu": 2.87}, "neighbours": {"Ca1": "12 Cu at 2.87 to 3.35 Å and 4 Ga at 3.29 Å", "Ca2": "10 Cu at 2.90 to 3.19 Å and 5 Ga (2 at 3.06, 1 at 3.18 and 2 at 3.22 Å)", "Cu1": "1 Ga at 2.44 Å, 6 Cu at 2.47 to 2.99 Å and 4 Ca (1 at 2.87, 2 at 2.97 and 1 at 3.19 Å)", "Cu2": "4 Ga (1 at 2.45, 2 at 2.49 and 1 at 2.56 Å), 2 Cu at 2.58 Å and 3 Ca (1 at 2.91 and 2 at 3.04 Å) [1 more Cu at 2.99 Å]", "Cu3": "4 Cu (2 at 2.47, 1 at 2.48 and 1 at 2.80 Å), 1 Ga at 2.60 Å and 5 Ca (2 at 2.90, 1 at 3.06 and 2 at 3.22 Å)", "Cu4": "5 Cu (1 at 2.48, 2 at 2.58 and 2 at 2.59 Å), 3 Ga (1 at 2.52 and 2 at 2.76 Å) and 4 Ca (1 at 3.00, 1 at 3.05 and 2 at 3.35 Å)", "Ga1": "8 Cu (2 at 2.44, 2 at 2.45 and 4 at 2.76 Å) and 4 Ca at 3.22 Å", "Ga2": "5 Cu at 2.49 to 2.60 Å, 5 Ca (2 at 3.06, 1 at 3.18 and 2 at 3.29 Å) and 2 Ga at 3.24 Å"}, "shortest_distances_of_other_pairs_Å": {"Ca–Ca": 3.79}, "lowest_mixture_of_other_formulas": [{"formula": "CaCu5", "space_group": "P6/mmm", "share_of_atoms": 0.571, "formation_energy_eV_per_atom": -0.115, "structure_is_from": "the Materials Project"}, {"formula": "CaGa2", "space_group": "P6_3/mmc", "share_of_atoms": 0.286, "formation_energy_eV_per_atom": -0.601, "structure_is_from": "the Materials Project"}, {"formula": "CaCu4Ga", "space_group": "Cmmm", "share_of_atoms": 0.143, "formation_energy_eV_per_atom": -0.212, "structure_is_by_analogy": true}], "energy_above_that_mixture_meV_per_atom": 53}, "structure": {"cell": {"a": 15.044, "b": 4.197, "c": 8.81, "beta": 124.23}, "sites": [["Ca", "2a", 0, 0, 0], ["Ca", "4i", 0.304, 0, 0.3202], ["Cu", "4i", 0.1185, 0, 0.3928], ["Cu", "4i", 0.1221, 0, 0.8352], ["Cu", "4i", 0.3338, 0, 0.694], ["Cu", "4i", 0.4977, 0, 0.2948], ["Ga", "2c", 0, 0, 0.5], ["Ga", "4i", 0.3249, 0, 0.9802]], "relaxed_in": "r²SCAN", "before_relaxation": {"source": "a calculated one from the Alexandria database", "space_group": "C2/m", "cell": {"a": 15.171, "b": 4.261, "c": 8.921, "beta": 124.53}, "sites": [["Ca", "2a", 0, 0, 0], ["Ca", "4i", 0.3043, 0, 0.3173], ["Cu", "4i", 0.1221, 0, 0.3981], ["Cu", "4i", 0.1226, 0, 0.8377], ["Cu", "4i", 0.3313, 0, 0.6908], ["Cu", "4i", 0.4987, 0, 0.297], ["Ga", "2c", 0, 0, 0.5], ["Ga", "4i", 0.3269, 0, 0.979]]}}, "notes_on_the_results": {"notes": ["The relaxed crystal is itself among the listed phases, one from Alexandria.", "No lower state came from starting with parallel spins."]}, "run_times": {"relaxation_and_ground_state": ["The learned potential PET-MAD, first guess at the structure, which DFT may not use (14 atoms): 16 s on 4 vCPUs (AMD EPYC).", "r²SCAN single point, 2 runs (14 atoms): 17 s (135 k-points, light settings) and 37 s (48 k-points, spin-polarised) on 4 vCPUs.", "r²SCAN single point, 3 runs (14 atoms): from 11 s (135 k-points, spin-polarised, light settings) to 17 s (400 k-points) on 16 vCPUs (Intel Xeon), summing to 40 s.", "r²SCAN relaxation, 2 runs (14 atoms, 4 steps): 17 s (189 k-points) and 31 s (400 k-points) on 16 vCPUs (Intel Xeon).", "r²SCAN single point with band energies (14 atoms, 225 k-points, bands at 315 k-points): 28 s on 16 vCPUs (Intel Xeon).", "Together these used 36 vCPU-minutes."]}}